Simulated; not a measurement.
{"formula": "Li8N2Se", "space_group": "I4_1md", "property": "point defect", "of": {"defect": "F on Se's site"}, "method": {"name": "DD-RSH-CAM supercell at one k-point, with the atoms held where r²SCAN left them after a search in PBEsol, and corrected for its size", "program": "VASP 6.6.1, with our DFT code for the band gap and the permittivities, and pydefect 0.10.1 for the correction", "known_error": "Seventeen donors' levels were 0.19 eV from measured ones on average, but the six deeper than 0.1 eV were 0.4 off and the worst 1.7."}, "notes": ["Charges from +1 to −1 were calculated, in a supercell of 88 atoms whose images lie 9.9 Å apart. There, at one mean-value k-point, away from Γ, VASP relaxed eleven defect structures with PBEsol, and then, with r²SCAN, the best at each charge that the defect held. A relaxation stops, often at its first step in the second functional, once it is predicted to gain under 4 meV more in the first or 8 meV in the second, and that gain is counted. One that runs out of steps may have up to 50 meV left. The size correction (after Kumagai and Oba) uses a static permittivity of 18.5 to 18.6 by axis.", "Only the nearest neighbours are listed, so longer bonds may be left out.", "The remaining notes are on the crystal's structure and ground state.", "The gap in r²SCAN is typically 20 to 30% too narrow, by our tests."], "structure": {"cell": {"a": 7.02, "c": 9.897}, "sites": [["Li", "4a", 0, 0, 0], ["Li", "4a", 0, 0, 0.4229], ["Li", "8b", 0, 0.1533, 0.1935], ["Li", "16c", 0.1881, 0.2353, 0.5584], ["N", "8b", 0, 0.2685, 0.3841], ["Se", "4a", 0, 0, 0.7349]], "relaxed_in": "r²SCAN", "starting_structure": "a calculated one from the Materials Project"}, "values": {"host_band_gap_eV": 3.73, "stable_charges": [1, 0, -1], "transition_levels": [{"charges": "+1/0", "above_valence_band_eV": 2.22, "below_conduction_band_eV": 1.51}, {"charges": "0/-1", "above_valence_band_eV": 3.06, "below_conduction_band_eV": 0.67}]}, "ground_state": {"method": "r²SCAN", "program": "our DFT code", "energy_above_hull_meV_per_atom": 0, "magnetic_order": "none"}, "notes_on_the_results": {"notes": ["VASP then ran DD-RSH-CAM on three of the defect's structures and on the perfect cell, with the atoms held. Those are the states that were stable in r²SCAN or might become so, and the hybrid hasn't tested any other charge. The valence-band top is the perfect cell's highest level, moved by r²SCAN's step from its k-point to the true top, and the gap of 3.7 eV is DD-RSH-CAM's by our DFT code. DD-RSH-CAM's share of exact exchange falls from 100% at short range to 20% at long range, which is the inverse of the crystal's electronic permittivity, and is half way between at 0.4 Å.", "As the Fermi level rises through the gap, the defect's charge goes from +1 to 0, then −1. (+1/0) lies 2.22 eV above the valence-band top and 1.51 eV below the conduction-band bottom. (0/−1) lies 3.06 eV above the valence-band top and 0.67 eV below the conduction-band bottom.", "Counting from the valence-band top, the study from r²SCAN's energies, in HSE06's gap of 3.0 eV, has (+1/0) at 1.76 eV; (0/−1) at 2.60 eV. That puts (+1/0) 1.24 eV and (0/−1) 0.40 eV below HSE06's conduction-band bottom.", "At a charge of +1, it has 5 Li at 1.97 to 2.07 Å, where Se had 12 Li at 2.62 to 3.19 Å (of which 8 Li are now 3.25 to 4.25 Å away), and lies 1.4 Å off the site. At a charge of 0, with one unpaired electron, it has 5 Li at 1.93 Å, where Se had 12 Li at 2.62 to 3.19 Å (of which 8 Li are now 3.31 to 4.26 Å away), and lies 1.5 Å off the site. At a charge of −1, it has 5 Li at 1.79 to 1.99 Å, where Se had 12 Li at 2.62 to 3.19 Å (of which 7 Li are now 3.46 to 4.28 Å away), and lies 1.5 Å off the site."]}, "run_times": {"this_property": ["Our DFT code, r²SCAN DFPT permittivity and Born charges with their ground state (22 atoms, 75 k-points, further k-points of its own for the field's response): 12 s on 16 vCPUs (AMD EPYC).", "Our DFT code, RPA@r²SCAN dielectric matrix at one q-point with its ground state (22 atoms, 4 k-points, 1,017 empty bands, 150 eV screening cutoff): 38 s on 16 vCPUs (Intel Xeon).", "Our DFT code, DD-RSH-CAM single point (22 atoms, 75 k-points): 3.5 min on 16 vCPUs (Intel Xeon).", "Our DFT code, DD-RSH-CAM's screened stand-in single point with band energies (22 atoms, 75 k-points, bands at 4 k-points): 2.9 min on 16 vCPUs (Intel Xeon).", "Our DFT code, r²SCAN single point (22 atoms, 75 k-points): 10 s on 4 vCPUs (Intel Xeon).", "Our DFT code, HSE06 single point with band energies (22 atoms, 75 k-points, bands at 4 k-points): 1.8 min on 16 vCPUs (Intel Xeon).", "Our DFT code, r²SCAN single point with band energies (22 atoms, 75 k-points, bands at 4 k-points): 12 s on 4 vCPUs (Intel Xeon).", "Our DFT code, r²SCAN DFPT Γ-point phonons, permittivity and Born charges with their ground state (22 atoms, 75 k-points, further k-points of its own for the field's response): 41 s on 16 vCPUs (AMD EPYC).", "pydefect, finite-size charge corrections, 12 runs: 2 to 4 s each on 4 vCPUs, summing to 31 s.", "Its runs, timed or not, include those on the perfect crystal, and the semilocal search for the defect's structures."]}}